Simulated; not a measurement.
{"step": "the O vacancy + H₂ → 2 H on its cations", "site": "a vacancy of O", "place": "0.6 Å into the amorphous Al₂O₃ from interface 1, amorphous InGaZnO₄ under amorphous Al₂O₃", "stack": "amorphous Al₂O₃ on amorphous InGaZnO₄", "series": ["the reactions of one O vacancy (at O134, a vacancy of O) in a stack of amorphous Al₂O₃ on amorphous InGaZnO₄, by the reagent", "the step the O vacancy + H₂ → 2 H on its cations, at the O vacancy of amorphous Al₂O₃ in a stack of amorphous Al₂O₃ on amorphous InGaZnO₄, by its depth at interface 1, amorphous InGaZnO₄ under amorphous Al₂O₃", "the O vacancy + H₂ → 2 H on its cations, at the vacancy that O134 leaves in a stack of amorphous Al₂O₃ on amorphous InGa₃Zn₂O₈, and in stacks made from the same glass, by the channel's share of In among In and Ga"], "model": "The clean cell has 270 atoms and is 11.0 × 11.0 Å in the plane. It repeats 14 Å of amorphous InGaZnO₄ and 11 Å of amorphous Al₂O₃, with no vacuum. The periodic stack has 14 Å of amorphous InGaZnO₄ and 11 Å of amorphous Al₂O₃, with two abrupt interfaces and no hydrogen. Both glasses were melted and quenched together, with walls to keep their cations from mixing, on the learned potential NEP89, and then annealed on the learned potential PET-MAD, while a restraint kept the layers from polarising along the normal. This one was chosen from 8 that r²SCAN relaxed, by their energies, gaps, built-in fields and odd coordinations. r²SCAN aged it by keeping whichever of 630 local disturbances lowered it, and relaxed its atoms and its period at a fixed area. The disorder of so small a cell leaves a built-in field of about 0.4 V/nm in the amorphous InGaZnO₄, in r²SCAN. It is one model of many possible local structures.", "method": "Plane-wave PAW DFT in our DFT code, with waves that fade out about a cutoff of 510 eV and end at 561, the one k-point (¼, ¼, ¼) and 0.01 eV of Gaussian smearing. A model of springs sketched routes for this step, with its possible partners and the sides from which they meet. PET-MAD and another learned potential followed those, and proposed 3 routes. The meta-GGA r²SCAN took a single point at each one's top, and relaxed the ends of each, with all atoms free in a fixed lattice. It ran a climbing-image nudged elastic band of five inner images on 1 of them. The screened hybrid HSE06 then relaxed that route's ends and band again. The values in the double range-separated hybrid HISS are single points on HSE06's structures. The values in r²SCAN+rVV10 and the GGA RPBE are single points on r²SCAN's structures. The periodic images of each stage's fitted dipole are removed by this study's own model of layered dielectrics. Every functional's start, top and end were solved with a search for lower electronic states. This is one step at one site of one model, and another mechanism can be lower. The energies have no vibrations, tunnelling or temperature.", "known_errors": "Against 10 measured activation energies of H₂'s reaction with dangling bonds and of the H's loss, with zero-point terms, HSE06 was 0.35 eV off on average (16% of their size). That missed our marks, but beat predicting no change between like cases. The others' mean misses were: HISS 0.36 eV (17%), r²SCAN 0.39 eV (18%). At the Si and Ge of a channel, its barriers counted from H₂ in the gas were on average 0.33 eV too low (21%), and its energies to free an H atom 0.48 eV too high (18%). Some of the measured barriers count from H₂ dissolved in the oxide, which could move that first error by 0.1 eV (6%) either way. Those are all in Si, SiGe, SiC or SiO₂, and no other material's, passivant's or step's energy was checked. In 162 cases drawn at random, a wider search from another seed found a top over 0.1 eV lower in r²SCAN for 11, by up to 1.05 eV (65% of its barrier). In 124 cases, VASP's r²SCAN barrier on the same structures differed by 0.01 eV on average (0.9%). A site alone was relaxed once from the clean stack's structure, with no search for lower forms. ", "notes": ["In HSE06 the program warned that an end may lie above its minimum, which would make the barrier from it too low.", "In HSE06 and r²SCAN an atom over 5 Å away moves by over 0.4 Å between the ends, so the energies may include a change in the stack itself.", "The two paths differ in whether In22–O65, In25–O117, Zn43–O85, Zn44–O104, Zn53–O102, Ga6–O258, In39–O102, Zn44–O264 and Zn53–O129 change, so some of the functionals' spread may come from that.", "In HSE06, HISS, r²SCAN, r²SCAN+rVV10 and RPBE the start has two electrons in the stack's own bands, or on atoms further from the site. Its energy then may depend on this thin cell, so no barrier or reaction energy uses it."], "conventions": "The reaction energy is the end's less the start's. Each is this route's own local minimum, with the reactants or the products side by side, and their lowest form can lie well under it. Atoms keep their numbers in the clean stack, but for added ones and the site's own H, which follow those, and z runs across the layers. Each near atom is given in one periodic image, so a bond may cross the cell's edge. An IAO charge is an atom's charge in our DFT code's intrinsic atomic orbitals.", "bonds_in_HSE06": {"broken": ["Ga18–O129", "In22–O65", "In25–O117", "Zn43–O85", "Zn44–O104", "Zn53–O102", "Zn60–O126", "O82–Al176", "O98–Al182", "Al149–O246", "H271–H272"], "formed": ["In23–O232", "In39–O102", "In39–O117", "Zn44–O264", "Zn53–O129", "Zn60–O129", "O82–Al149", "Al146–O213", "Al149–H271", "Al149–H272", "Al171–H271", "Al182–H272", "Al188–O229"]}, "reverse_barrier_eV": {"HSE06": 0.88, "HISS": 0.88, "r²SCAN": 0.92, "r²SCAN+rVV10": 0.92, "RPBE": 1.23}, "eV over the neutral site alone and H₂ in the gas": {"top": {"HSE06": 0.1, "HISS": -0.01}, "end": {"HSE06": -0.79, "HISS": -0.89}}, "paths": {"HSE06": {"distance_along_it_angstrom": [0.0, 1.63, 4.15, 7.09, 9.45, 11.6, 14.66], "uncorrected_energy_eV": [0.0, 0.4, 0.72, 2.66, 1.96, 1.97, 1.78], "lengths_angstrom": {"Ga18–O129": [1.96, 1.96, 2.43, 2.69, 2.74, 2.7, 2.74], "In22–O65": [2.34, 2.43, 3.02, 3.06, 3.03, 2.95, 2.83], "In23–O232": [2.77, 2.71, 2.46, 2.43, 2.44, 2.45, 2.46], "In25–O117": [2.13, 2.12, 2.25, 3.04, 3.57, 3.53, 2.54], "In39–O102": [2.64, 2.64, 2.14, 2.13, 2.14, 2.12, 2.09], "In39–O117": [3.41, 3.37, 2.47, 2.1, 2.11, 2.11, 2.31], "Zn43–O85": [2.25, 2.28, 2.48, 2.53, 2.6, 2.55, 2.58], "Zn44–O104": [2.15, 2.19, 2.19, 2.37, 2.42, 2.35, 2.47], "Zn44–O264": [2.52, 2.35, 2.25, 2.1, 2.13, 2.24, 2.17], "Zn53–O102": [2.2, 2.16, 3.5, 3.62, 3.71, 3.77, 3.78], "Zn53–O129": [3.23, 3.17, 2.11, 2.05, 2.05, 2.07, 2.05], "Zn60–O126": [2.18, 2.33, 3.04, 3.07, 3.06, 3.05, 3.05], "Zn60–O129": [2.92, 2.85, 2.24, 2.12, 2.11, 2.11, 2.12], "O82–Al149": [3.39, 3.36, 3.28, 1.97, 2.39, 2.1, 1.95], "O82–Al176": [1.96, 1.97, 1.98, 2.61, 2.08, 2.42, 2.42], "O98–Al182": [2.19, 2.19, 2.21, 2.36, 2.39, 2.46, 2.84], "Al146–O213": [2.81, 2.84, 2.7, 2.51, 2.09, 2.66, 2.18], "Al149–O246": [1.77, 1.77, 1.76, 2.94, 2.93, 3.19, 3.37], "Al149–H271": [2.72, 3.06, 3.01, 2.35, 3.46, 2.64, 1.89], "Al149–H272": [2.73, 2.56, 2.59, 1.82, 1.69, 1.72, 1.81], "Al171–H271": [3.15, 2.58, 2.46, 2.4, 4.1, 3.54, 1.87], "Al179–H272": [2.8, 3.2, 2.97, 3.26, 3.26, 2.46, 2.9], "Al182–H272": [2.87, 2.88, 2.83, 2.98, 2.93, 2.75, 1.74], "Al188–O229": [2.94, 2.93, 2.92, 1.99, 2.18, 2.2, 2.22], "H271–H272": [0.75, 0.74, 0.74, 1.01, 3.09, 2.54, 2.16]}}, "r²SCAN": {"distance_along_it_angstrom": [0.0, 0.79, 3.58, 6.1, 8.59, 10.84, 13.78], "uncorrected_energy_eV": [0.0, 0.05, 0.56, 2.68, 2.07, 2.12, 1.76], "lengths_angstrom": {"Ga6–O258": [2.3, 2.37, 2.59, 2.77, 2.8, 2.65, 2.65], "Ga18–O129": [2.1, 2.1, 2.31, 2.62, 2.69, 2.66, 2.7], "In23–O232": [2.83, 2.8, 2.52, 2.47, 2.49, 2.5, 2.5], "In39–O117": [3.12, 3.05, 2.34, 2.12, 2.13, 2.13, 2.36], "Zn60–O126": [2.15, 2.16, 3.0, 3.04, 3.02, 3.0, 3.02], "Zn60–O129": [2.96, 2.96, 2.31, 2.13, 2.13, 2.13, 2.13], "O82–Al149": [3.37, 3.37, 3.24, 1.97, 2.37, 2.08, 1.95], "O82–Al176": [1.97, 1.97, 2.01, 2.64, 2.11, 2.45, 2.45], "O98–Al182": [2.25, 2.26, 2.29, 2.43, 2.44, 2.51, 2.86], "Al146–O213": [2.75, 2.76, 2.68, 2.55, 2.1, 2.66, 2.19], "Al149–O246": [1.77, 1.77, 1.78, 2.94, 2.94, 3.18, 3.36], "Al149–H271": [2.76, 2.96, 3.17, 2.36, 3.55, 2.57, 1.89], "Al149–H272": [2.75, 2.59, 2.61, 1.81, 1.69, 1.72, 1.8], "Al171–H271": [3.14, 2.63, 2.49, 2.4, 4.19, 3.47, 1.85], "Al179–H272": [2.8, 3.1, 3.55, 3.26, 3.27, 2.49, 2.9], "Al182–H272": [2.83, 2.87, 2.84, 2.94, 2.9, 2.68, 1.73], "Al188–O229": [2.93, 2.91, 2.85, 2.0, 2.21, 2.19, 2.17], "H271–H272": [0.75, 0.75, 0.75, 1.02, 3.18, 2.5, 2.16]}}}, "hydrogen's_vibrations_in_r²SCAN": {"moving_atoms_with_all_others_held": ["H271", "H272"], "harmonic_modes_per_cm": {"start": [214, 337, 444, 561, 571, 4295], "top": [570, 740, 837, 1082, 1155, 1304], "end": [805, 969, 1011, 1166, 1260, 1658], "H₂ in the gas": [4437]}, "note": "The top's unstable mode needs atoms that are held here, so it isn't among these, and the top's zero-point term keeps a mode too many.", "zero_point_energy_to_add_eV": {"barrier": {"H": -0.045, "D": -0.032}, "top_over_H₂_in_the_gas": {"H": 0.08, "D": 0.05}, "reverse_barrier": {"H": -0.073, "D": -0.052}, "reaction_energy": {"H": 0.028, "D": 0.02}}}, "rates": {"about": "Estimates as (kT/h) exp(−barrier/kT), with any zero-point term above, and with no entropy or tunnelling. They are for atoms that already lie as at that end, so the supply of a reactant isn't in them. A barrier under 0.15 eV has none, nor has a path with no top between its ends, or an end that is held or that lies over a dip. The isotope ratio is from the harmonic partition functions of the modes above. An error of 0.1 eV is a factor of 18 at 125 °C, and of 6 at 400 °C.", "reverse at 125 °C": {"log10_per_second": {"HSE06": 2.7, "HISS": 2.7, "r²SCAN": 2.2, "r²SCAN+rVV10": 2.2, "RPBE": -1.7}, "spread_in_decades": 4.4, "rate_over_that_with_D_for_every_moving_H": 1.6}, "reverse at 400 °C": {"log10_per_second": {"HSE06": 7.1, "HISS": 7.1, "r²SCAN": 6.8, "r²SCAN+rVV10": 6.8, "RPBE": 4.5}, "spread_in_decades": 2.6, "rate_over_that_with_D_for_every_moving_H": 1.2}}, "electrons_in_HSE06": {"gap of amorphous InGaZnO₄, eV": 2.62, "start": {"iao_charges": {"H271": 0.06, "H272": 0.0, "Al149": 1.28, "Al171": 1.27, "Al179": 1.27}}, "top": {"iao_charges": {"H271": 0.05, "H272": -0.14, "Al149": 1.2, "Al171": 1.26, "Al179": 1.22}, "localised orbitals over the valence edge of amorphous InGaZnO₄": [{"eV": 2.0, "spin": "both", "filling": 1.0, "largest_shares": {"In25": 0.27, "H271": 0.15, "H272": 0.15, "O229": 0.06}}]}, "end": {"iao_charges": {"H271": -0.26, "H272": -0.28, "Al149": 1.13, "Al171": 1.18, "Al179": 1.27}, "localised orbitals over the valence edge of amorphous InGaZnO₄": [{"eV": 0.42, "spin": "both", "filling": 1.0, "largest_shares": {"H272": 0.3, "H271": 0.22, "O113": 0.07, "O229": 0.05}}]}}, "ends_in_HSE06": {"start": [{"atom": "H271", "bonds_angstrom": {"H272": 0.748}}, {"atom": "H272", "bonds_angstrom": {"H271": 0.748}}, {"atom": "Al149", "bonds_angstrom": {"O105": 1.707, "O204": 1.71, "O130": 1.745, "O246": 1.768}, "bond_angles_degrees": [100.0, 106.2, 107.3, 110.8, 113.5, 118.3]}, {"atom": "Al171", "bonds_angstrom": {"O229": 1.776, "O228": 1.795, "O210": 1.81, "O82": 1.89, "O205": 1.966}}, {"atom": "Al179", "bonds_angstrom": {"O112": 1.725, "O216": 1.766, "O62": 1.786, "O106": 1.799}, "bond_angles_degrees": [90.3, 99.5, 106.0, 109.5, 122.2, 129.6]}], "end": [{"atom": "H271", "bonds_angstrom": {"Al171": 1.874, "Al149": 1.891}, "bond_angles_degrees": [99.9]}, {"atom": "H272", "bonds_angstrom": {"Al182": 1.74, "Al149": 1.812}, "bond_angles_degrees": [141.1]}, {"atom": "Al149", "bonds_angstrom": {"O105": 1.792, "O130": 1.81, "H272": 1.812, "O204": 1.842, "H271": 1.891, "O82": 1.947}}, {"atom": "Al171", "bonds_angstrom": {"O228": 1.845, "O210": 1.859, "O229": 1.86, "H271": 1.874, "O82": 1.888, "O205": 1.919}}, {"atom": "Al179", "bonds_angstrom": {"O112": 1.732, "O216": 1.775, "O62": 1.777, "O106": 1.849}, "bond_angles_degrees": [89.4, 98.8, 102.1, 108.4, 111.4, 142.7]}]}, "near_atoms_in_HSE06_angstrom": {"start": {"H272": [0.48, 0.43, 0.02], "H271": [0.26, 0.7, -0.64], "Al149": [2.82, 0.1, -1.34], "Al171": [0.37, -0.43, 2.29], "O82": [2.09, 0.27, 1.96], "O130": [1.59, 0.42, -2.53], "O210": [-0.59, 1.1, 2.38], "O106": [-1.84, -1.49, -0.66], "O204": [2.7, -1.34, -0.42], "In25": [-0.37, -2.86, 0.04], "O62": [-2.06, 1.61, 0.28], "Al182": [-0.92, 2.54, 1.38], "O229": [0.9, -1.89, 1.44], "O205": [-1.41, -1.18, 2.65], "Al179": [-2.16, 0.27, -0.89], "O105": [2.95, 1.4, -0.24], "Al172": [2.81, -1.36, 1.41], "O113": [0.69, 3.22, 0.9], "O112": [-1.35, 0.71, -2.35], "O117": [0.58, -2.48, -1.83], "Al154": [-2.2, 0.33, 2.94], "Al169": [2.28, 2.95, 0.2], "Ga8": [2.39, -2.75, -1.51], "O228": [0.68, -0.53, 4.06], "Ga11": [-3.7, -1.88, -0.92], "O216": [-3.9, -0.04, -0.84], "O84": [-1.17, 3.96, -1.56], "In40": [2.83, 1.48, -3.83], "O98": [-2.73, 2.48, 2.61], "O246": [4.26, 0.17, -2.36], "Al188": [1.42, -2.14, 4.32], "Al176": [2.69, 0.4, 3.82], "Al156": [-0.04, 1.08, 4.68], "Al146": [0.35, 5.01, 1.26], "In39": [-0.84, -3.95, -4.56], "O264": [-3.13, -4.57, -0.59], "Ga18": [4.41, -1.21, -3.8], "Zn43": [-3.54, -2.15, -4.11], "O102": [0.95, -5.44, -3.31], "O213": [0.73, 5.13, 4.04], "Zn53": [2.32, -3.91, -4.09], "O85": [-4.86, -0.34, -4.31], "Zn44": [-4.54, -4.48, -2.67], "O104": [-4.04, -4.17, -4.74], "O129": [4.87, -2.36, -5.32], "Zn60": [4.37, -2.8, -8.16], "In23": [4.27, 0.37, -8.21], "O232": [3.06, -0.77, -10.41], "In22": [-2.17, -3.88, -10.56], "O126": [4.41, -3.33, -10.28], "O65": [-3.68, -3.49, -12.31]}, "top, those over 0.1 Å from the start": {"H272": [0.0, 0.0, 0.0], "H271": [-0.2, -0.99, -0.06], "Al149": [1.74, 0.27, -0.46], "Al171": [0.29, -0.38, 2.2], "O82": [1.91, 0.3, 1.51], "O130": [1.13, 0.65, -2.1], "O210": [-0.69, 1.16, 2.2], "O106": [-2.1, -0.88, -1.4], "O204": [2.36, -1.37, -0.36], "In25": [-0.28, -2.86, 0.24], "O62": [-2.27, 1.8, 0.06], "Al182": [-0.99, 2.57, 1.15], "O229": [1.06, -2.03, 2.03], "Al179": [-2.82, 0.81, -1.42], "O105": [2.88, 1.59, -0.32], "O113": [0.66, 3.3, 0.85], "O112": [-1.73, 1.15, -2.79], "O117": [0.78, -2.41, -2.57], "Al169": [2.28, 3.17, 0.16], "Ga8": [2.4, -2.59, -1.7], "O228": [0.74, -0.35, 3.96], "Ga11": [-3.69, -1.68, -0.99], "O216": [-4.26, 0.03, -0.55], "O84": [-1.07, 4.05, -1.4], "In40": [2.66, 1.5, -3.28], "O98": [-2.85, 2.51, 2.6], "O246": [4.04, 0.31, -2.28], "Al188": [1.36, -2.1, 4.0], "Al176": [2.63, 0.45, 4.01], "Al156": [-0.08, 1.18, 4.67], "Al146": [0.29, 5.05, 1.39], "In39": [-0.07, -3.45, -4.19], "O264": [-3.2, -4.66, -0.64], "Ga18": [4.34, -0.9, -3.6], "Zn43": [-3.43, -2.41, -4.05], "O102": [0.44, -5.34, -3.35], "O213": [0.64, 5.21, 3.87], "Zn53": [3.13, -3.33, -4.69], "O85": [-4.99, -0.43, -4.3], "Zn44": [-4.38, -4.54, -2.37], "O104": [-3.82, -4.45, -4.68], "O129": [4.84, -2.64, -5.58], "Zn60": [4.31, -2.94, -7.61], "In23": [4.32, 0.14, -8.38], "O232": [3.25, -0.85, -10.32], "In22": [-1.83, -3.91, -10.27], "O126": [4.54, -3.5, -10.61], "O65": [-3.85, -3.51, -12.54]}, "end, those over 0.1 Å from the start": {"H272": [0.28, 1.71, -0.17], "H271": [-0.1, -0.36, 0.28], "Al149": [1.51, 0.4, -0.35], "Al171": [0.24, -0.35, 2.12], "O82": [1.91, 0.32, 1.56], "O130": [1.28, 0.49, -2.14], "O210": [-0.63, 1.28, 2.39], "O106": [-1.78, -1.59, -0.77], "O204": [2.24, -1.29, -0.34], "In25": [-0.24, -2.74, 0.18], "O62": [-2.16, 1.64, 0.33], "Al182": [-0.66, 2.53, 1.05], "O229": [0.95, -2.05, 1.85], "O205": [-1.49, -1.03, 2.61], "Al179": [-2.13, 0.22, -0.74], "O105": [2.83, 1.61, -0.35], "O113": [0.86, 3.53, 1.15], "O112": [-1.57, 0.72, -2.3], "O117": [0.63, -2.59, -2.21], "Al154": [-2.26, 0.53, 2.89], "Al169": [2.28, 3.2, 0.2], "Ga8": [2.42, -2.54, -1.63], "O228": [0.74, -0.36, 3.9], "O216": [-3.87, -0.13, -0.76], "O84": [-1.13, 3.9, -1.36], "In40": [2.8, 1.56, -3.08], "O98": [-2.95, 2.51, 2.73], "O246": [4.31, 0.38, -2.23], "Al188": [1.35, -2.07, 4.03], "Al176": [2.61, 0.47, 3.87], "Al156": [-0.08, 1.2, 4.55], "Al146": [0.31, 5.18, 1.56], "In39": [-0.08, -3.57, -4.18], "Ga18": [4.38, -0.84, -3.56], "Zn43": [-3.4, -2.46, -4.1], "O102": [0.3, -5.42, -3.28], "O213": [0.59, 5.27, 3.71], "Zn53": [3.18, -3.34, -4.59], "O85": [-4.97, -0.42, -4.33], "Zn44": [-4.39, -4.58, -2.39], "O104": [-3.78, -4.44, -4.78], "O129": [4.86, -2.66, -5.55], "Zn60": [4.3, -2.96, -7.58], "In23": [4.33, 0.14, -8.37], "O232": [3.21, -0.86, -10.33], "In22": [-1.96, -3.95, -10.37], "O126": [4.46, -3.52, -10.58], "O65": [-3.8, -3.55, -12.48]}}, "run_times": ["r²SCAN relaxation in our DFT code (270 atoms): 71 s on 16 vCPUs (AMD EPYC).", "r²SCAN single point with a search for lower states in our DFT code, 5 runs (269 to 271 atoms): 124 to 174 s each on 16 vCPUs (AMD EPYC).", "sketches of the reaction's routes from a model of springs: 6 s on 2 vCPUs (AMD EPYC).", "searches for saddles and their ends with a learned potential, and not DFT (271 atoms): 114 s on one shared H100.", "r²SCAN single point in our DFT code, 3 runs (271 atoms): 41 to 77 s each on 16 vCPUs (AMD EPYC).", "r²SCAN relaxation of a reaction's end in our DFT code, 7 runs (269 to 271 atoms): 123 to 258 s each on 16 vCPUs (AMD EPYC).", "search of the reaction's routes with the learned potential PET-MAD (271 atoms): 1,590 s on 16 vCPUs (AMD EPYC).", "r²SCAN elastic band in our DFT code (271 atoms): 1,790 s on 16 vCPUs (AMD EPYC).", "HSE06 relaxation in our DFT code (270 atoms): 19 s on one H200.", "HSE06 single point with a search for lower states in our DFT code, 5 runs (269 to 271 atoms): 35 to 40 s each on one H200.", "HSE06 relaxation of a reaction's end in our DFT code, 2 runs (271 atoms): 23 to 29 s each on one H200.", "HSE06 elastic band in our DFT code (271 atoms): 200 s on one H200.", "HSE06 relaxation of a reaction's end in our DFT code (269 atoms): 19 s on one H100.", "HISS single point with a search for lower states in our DFT code, 3 runs (269 to 271 atoms): 49 to 68 s each on one H200.", "HISS single point with a search for lower states in our DFT code, 2 runs (270 to 271 atoms): 57 to 63 s each on one H100.", "RPBE single point with a search for lower states in our DFT code, 5 runs (269 to 271 atoms): 80 to 85 s each on 16 vCPUs (AMD EPYC).", "r²SCAN+rVV10 single point with a search for lower states in our DFT code, 5 runs (269 to 271 atoms): 106 to 133 s each on 16 vCPUs (AMD EPYC).", "r²SCAN displacements of hydrogen in our DFT code, 3 runs (271 atoms): 236 to 313 s each on 16 vCPUs (AMD EPYC)."]}